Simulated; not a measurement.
{"formula": "Rb3Ti3O(PO4)3(P2O7)", "space_group": "Pca2_1", "property": "the gap and the moments in a hybrid functional", "method": {"name": "a hybrid functional, starting from the crystal as relaxed in r²SCAN", "program": "dft", "settings": {"hybrid": "r2SCANh"}, "run_in": "r²SCANh", "as_run": ["The DFT code calculated the crystal as relaxed in r²SCAN, with no atom moved, in r²SCANh, which has 10% exact exchange at every range, with the rest of exchange and correlation from r²SCAN."], "in_general": "Bands and any moments are made self-consistent in the hybrid from the ground state's magnetic order, with atoms held and without spin–orbit coupling. The less a crystal screens, the more exact exchange it needs. In our tests against 125 nonmagnetic solids' measured gaps, HSE06 was mostly nearer where PBE0 gave under 5 eV, which averaged 0.5 too wide. PBE0 was nearer above. Beyond 6.5 eV both fell short. The DFT code gives the levels and the moments, and our own scripts find the band edges among them."}, "notes": ["The DFT code calculated the crystal as relaxed in r²SCAN, with no atom moved, in r²SCANh, which has 10% exact exchange at every range, with the rest of exchange and correlation from r²SCAN."], "structure": {"cell": {"a": 18.358, "b": 6.316, "c": 14.847}, "sites": [["Rb", "4a", 0.1486, 0.1321, 0], ["Rb", "4a", 0.1534, 0.1291, 0.5536], ["Rb", "4a", 0.176, 0.1513, 0.2785], ["Ti", "4a", 0.0444, 0.7439, 0.1528], ["Ti", "4a", 0.0514, 0.7441, 0.3897], ["Ti", "4a", 0.1476, 0.7524, 0.7811], ["P", "4a", 0.0025, 0.2457, 0.4204], ["P", "4a", 0.0101, 0.755, 0.6236], ["P", "4a", 0.1024, 0.2547, 0.7775], ["P", "4a", 0.2225, 0.641, 0.1284], ["P", "4a", 0.2269, 0.6437, 0.4373], ["O", "4a", 0.0164, 0.7587, 0.0198], ["O", "4a", 0.0285, 0.759, 0.5236], ["O", "4a", 0.0358, 0.4407, 0.1469], ["O", "4a", 0.0393, 0.0562, 0.1481], ["O", "4a", 0.0487, 0.4408, 0.3974], ["O", "4a", 0.0509, 0.0558, 0.3958], ["O", "4a", 0.0537, 0.2527, 0.8612], ["O", "4a", 0.0593, 0.2512, 0.6895], ["O", "4a", 0.067, 0.7594, 0.8627], ["O", "4a", 0.0705, 0.7481, 0.2696], ["O", "4a", 0.0818, 0.762, 0.6781], ["O", "4a", 0.1477, 0.7469, 0.117], ["O", "4a", 0.1509, 0.4527, 0.7795], ["O", "4a", 0.1546, 0.0645, 0.7805], ["O", "4a", 0.1556, 0.755, 0.4124], ["O", "4a", 0.2112, 0.7593, 0.8881], ["O", "4a", 0.2219, 0.4058, 0.1316], ["O", "4a", 0.2277, 0.4089, 0.4316], ["O", "4a", 0.2341, 0.7237, 0.5405], ["O", "4a", 0.2358, 0.7554, 0.7039]], "relaxed_in": "r²SCAN", "starting_structure": "a measured one from the Crystallography Open Database"}, "values": {"band_gap_by_r²SCANh_in_eV": 3.97}, "notes_on_the_results": {"notes": ["Band gap (r²SCANh): 3.97 eV, indirect, from Γ to a point near k = (0, 0.33, 0). The least direct gap is 4.02 eV, at Γ. r²SCAN's own gap is 3.07 eV, and its least direct gap is 3.11 eV. Here k is in the reciprocal axes of the conventional cell."]}, "run_times": {"this_calculation": ["r²SCANh single point with band energies (124 atoms, 4 k-points, bands at 1 k-point): 2.2 min on 32 vCPUs (AMD EPYC)."]}}